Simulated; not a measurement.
{"formula": "SrRuO3", "space_group": "P6_3mc", "property": "phonon spectrum", "method": {"name": "harmonic phonons by finite displacements in r²SCAN", "program": "Our DFT code for the forces and phonopy 4.13 for the interpolation, with our own scripts for the force constants and sums", "known_error": "In our tests of r²SCAN, 11 of 136 crystals with a measured structure had an imaginary mode, and in 7 crystals whose lowest mode was at 20i to 73i cm⁻¹, VASP's lay within 9 cm⁻¹ of it."}, "notes": ["The force constants are from frozen waves at 4 distinct wavevectors, on a superlattice that is at least 10 Å across.", "Its magnetic state has less symmetry than its space group, as has any distortion that comes with it, which can split modes, and where it makes two kinds of one named point, the softer is listed.", "The zone's boundary is listed only where a wave doubles the cell.", "The dispersion's lines are in the reciprocal axes of the conventional cell, and run from Γ up to the wave that doubles the primitive cell. A point with * is interpolated, which is least sure for the lowest branches, and can make a real mode imaginary. The moments make some equivalent directions unlike. Each line is only one of those, and its indices don't say which. Without the LO–TO splitting, its longitudinal modes may be too low at ζ = 0, and any interpolated point is less sure.", "A negative frequency is an imaginary one.", "The remaining notes are on the crystal's structure and ground state.", "r²SCAN can choose the wrong magnetic order, or give one to a crystal that really has none."], "caution": "Some of these results are doubtful; see the notes after them.", "values": {"has_imaginary_modes": true, "most_imaginary_frequency_cm-1": -157, "most_imaginary_at": "M", "highest_frequency_cm-1": 715, "optical_frequencies_at_gamma_cm-1": [-127, 103, 106, 106, 119, 119, 119, 144, 144, 205, 205, 227, 227, 234, 384, 384, 384, 396, 419, 419, 459, 526, 526, 643, 646, 646, 698], "frequencies_at_zone_boundary_cm-1": {"M": [-157, -30, 14, 68, 78, 88, 99, 105, 129, 141, 143, 185, 196, 211, 225, 247, 276, 369, 375, 386, 397, 418, 431, 450, 524, 576, 601, 648, 649, 715], "L": [-84, 75, 78, 86, 95, 98, 108, 127, 129, 148, 168, 202, 210, 224, 270, 281, 370, 402, 404, 431, 452, 460, 461, 475, 529, 574, 598, 607, 615, 666], "A": [53, 53, 74, 74, 103, 105, 117, 117, 124, 124, 127, 166, 237, 237, 276, 287, 376, 376, 406, 406, 451, 451, 471, 492, 528, 528, 598, 598, 646, 685]}, "dispersion_cm-1": {"(ζ, 0, 0)": {"ζ = 0": [-127, 0, 0, 0, 103, 106, 106, 119, 119, 119, 144, 144, 205, 205, 227, 227, 234, 384, 384, 384, 396, 419, 419, 459, 526, 526, 643, 646, 646, 698], "ζ = 1/4*": [-94, -58, -26, 46, 66, 96, 98, 107, 113, 129, 143, 173, 197, 212, 214, 237, 262, 379, 379, 389, 392, 419, 424, 455, 526, 545, 626, 647, 649, 706], "ζ = 1/2": [-157, -30, 14, 68, 78, 88, 99, 105, 129, 141, 143, 185, 196, 211, 225, 247, 276, 369, 375, 386, 397, 418, 431, 450, 524, 576, 601, 648, 649, 715]}, "(ζ, ζ, 0)": {"ζ = 0": [-127, 0, 0, 0, 103, 106, 106, 119, 119, 119, 144, 144, 205, 205, 227, 227, 234, 384, 384, 384, 396, 419, 419, 459, 526, 526, 643, 646, 646, 698], "ζ = 1/3*": [-99, 12, 59, 69, 87, 87, 93, 102, 120, 129, 133, 143, 199, 217, 228, 239, 282, 365, 373, 387, 398, 421, 437, 448, 523, 581, 595, 642, 666, 709], "ζ = 1/2": [-157, -30, 14, 68, 78, 88, 99, 105, 129, 141, 143, 185, 196, 211, 225, 247, 276, 369, 375, 386, 397, 418, 431, 450, 524, 576, 601, 648, 649, 715]}, "(0, 0, ζ)": {"ζ = 0": [-127, 0, 0, 0, 103, 106, 106, 119, 119, 119, 144, 144, 205, 205, 227, 227, 234, 384, 384, 384, 396, 419, 419, 459, 526, 526, 643, 646, 646, 698], "ζ = 1/4*": [-74, -74, -69, 83, 99, 99, 111, 111, 114, 156, 156, 173, 214, 252, 252, 304, 304, 348, 376, 376, 442, 442, 449, 467, 525, 525, 623, 623, 644, 692], "ζ = 1/2": [53, 53, 74, 74, 103, 105, 117, 117, 124, 124, 127, 166, 237, 237, 276, 287, 376, 376, 406, 406, 451, 451, 471, 492, 528, 528, 598, 598, 646, 685]}}, "density_of_states": {"bin_width_cm-1": 40, "percent_of_modes": [1, 5, 16, 9, 5, 7, 6, 2, 3, 9, 5, 9, 0, 5, 3, 7, 3, 2], "percent_imaginary": 4.8}, "mean_frequency_cm-1": null, "zero_point_energy_meV_per_atom": null, "vibrational_entropy_J_per_K_mol_atoms": null, "isochoric_heat_capacity_J_per_K_mol_atoms": null}, "structure": {"cell": {"a": 5.564, "c": 5.112}, "sites": [["Sr", "2b", "1/3", "2/3", 0], ["Ru", "2a", 0, 0, 0.1319], ["O", "6c", 0.1584, 0.8416, 0.3783]], "relaxed_in": "r²SCAN", "starting_structure": "a calculated one from the Alexandria database"}, "ground_state": {"method": "r²SCAN", "program": "our DFT code", "energy_above_hull_meV_per_atom": 95, "magnetic_order": "antiferromagnetic"}, "notes_on_the_results": {"notes": ["With so small a gap the electrons are smeared by 0.15 eV, as a metal's are, which can put some of them across it.", "The band gap in r²SCAN is too small for Born charges, so the LO–TO splitting is left out near Γ, and the top of each band of modes may be too low. So may the highest frequency, and any gap between the bands may be too wide or not be real.", "There are imaginary modes at 3 of the 4 wavevectors that were calculated. The lowest calculated mode is 157i cm⁻¹ at M. It has 96% of its kinetic energy on O, and moves the atoms mostly along c. O moves furthest. So the crystal would distort at 0 K, unless zero-point motion prevents it. Heat can make such a structure stable, which harmonic phonons can't show.", "The sums over the modes don't count as values, since they need every mode to be real. With every imaginary mode, which is 4.8% of all, taken as a real one of the same size, the sums over the zone give a mean frequency of 305 cm⁻¹, a zero-point energy of 56.8 meV per atom, and at 298 K an entropy of 24.9 and a heat capacity of 20.1 J/(K·mol of atoms). The lowest gap in the spectrum runs from 492 to 523 cm⁻¹.", "The forces are those of its calculated antiferromagnetic order at 0 K.", "The remaining notes are on the crystal's structure and ground state.", "The crystal lies 95 meV per atom above another structure of this formula, one from the Materials Project in space group Pnma.", "The pattern of the opposed spins is in doubt, since the order that was lowest in rougher runs seems to lack a change of structure by which the ground state gained.", "In its magnetic order, a distortion shifts atoms by up to 0.07 Å, which is averaged out in the structure that is given.", "Without a U, the gap in r²SCAN of a compound with moments on an open d shell can be several times too narrow.", "The ground state leaves out spin–orbit coupling, which is strong on Ru, and can change or remove the moments, and with them the order and any gap."]}, "run_times": {"this_property": ["Our DFT code, r²SCAN single point, 61 runs (spin-polarised): from 30 s (20 atoms, 288 k-points) to 5.0 min (40 atoms, 144 k-points) on 16 vCPUs, summing to 2.0 h.", "phonopy, phonon spectrum and thermal properties from given force constants (10 atoms): 2 s on 4 vCPUs (Intel Xeon).", "phonopy, phonon density of states from given force constants (10 atoms): 1 s on 4 vCPUs (Intel Xeon).", "phonopy, phonon dispersion from given force constants (10 atoms): 1 s on 4 vCPUs (Intel Xeon).", "Together these used 32 vCPU-hours."]}}